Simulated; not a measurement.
{"formula": "KLiNpF6", "space_group": "P-31c", "property": "band gap", "method": {"name": "HSE06, without phonons or spin–orbit coupling", "program": "dft", "known_error": "We have no test on such magnets, and in our tests on four magnetic dioxides of actinides HSE06 missed the measured gap by 0.3 eV on average."}, "notes": ["Spin–orbit coupling, which is left out, splits a partly filled f shell, and may change this gap markedly.", "The remaining notes are on the crystal's structure and ground state.", "A partly filled 5f shell has several states in r²SCAN, and a calculation can end in one that is up to 0.1 eV per atom above the lowest, with another gap and another ranking of the magnetic orders.", "The ground state's moments on neptunium are the spins alone, without the orbital moments that spin–orbit coupling brings. The real moments on neptunium, and their order, may be quite different, or they may vanish.", "r²SCAN puts the filled 5f levels of neptunium too high and the empty ones too low, so the real gap may be much wider than r²SCAN's, as it was by 1.5 to 2 eV in our tests of three dioxides.", "r²SCAN can choose the wrong magnetic order, or give one to a crystal that really has none."], "caution": "Some of these results are doubtful; see the notes after them.", "structure": {"cell": {"a": 5.579, "c": 11.39}, "sites": [["K", "2b", 0, 0, 0], ["Li", "2c", "1/3", "2/3", 0.25], ["Np", "2d", "2/3", "1/3", 0.25], ["F", "12i", 0.0155, 0.3749, 0.1492]], "relaxed_in": "r²SCAN", "starting_structure": "a calculated one from the Alexandria database"}, "values": {"band_gap_eV": 4.21, "gap_type": "direct", "valence_top_at": "M", "conduction_bottom_at": "M", "least_direct_gap_eV": 4.21, "band_gap_with_spin_orbit_eV": null}, "ground_state": {"method": "r²SCAN", "program": "dft", "energy_above_hull_meV_per_atom": 86, "band_gap_eV": 2.03, "band_gap_with_spin_orbit_eV": 1.91, "magnetic_order": "ferromagnetic", "kind_of_order_is_decided_in_this_method": false}, "notes_on_the_results": {"notes": ["Both edges belong to the majority spin.", "The conduction bands are as low at Γ, to within 0.01 eV.", "HSE06's state is the lower of two that were found with the d or f orbitals filled differently, by 17 meV per atom.", "HSE06 with spin–orbit coupling isn't set up here for magnets. The change that the coupling makes in r²SCAN would leave a gap of 4.09 eV, but what it does to this partly filled shell there needn't hold in HSE06.", "The remaining notes are on the crystal's structure and ground state.", "The magnetic order is undecided, since the lowest states are too close to rank with confidence."]}, "run_times": {"this_property": ["HSE06 single point with band energies, 2 runs (18 atoms, 30 k-points, bands at 5 k-points, spin-polarised): 2.7 to 7.3 min each on 16 vCPUs.", "PBEsol+U single point, 2 runs (18 atoms, 12 k-points, spin-polarised): 19 to 27 s each on 4 vCPUs (Intel Xeon).", "PBEsol+U single point (18 atoms, 12 k-points, spin-polarised): 26 s on 16 vCPUs (AMD EPYC).", "PBEsol+U search for the lowest filling of the orbitals (18 atoms, 12 k-points, spin-polarised, light settings): 4.5 min on 4 vCPUs (Intel Xeon).", "Together these used 3.1 vCPU-hours."]}}